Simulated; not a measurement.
{"material": "amorphous SiO₂/largely crystalline HfO₂ with an oxide layer of 75% Al and 25% Sc", "family": "dipole layers between amorphous silica and largely crystalline hafnia", "design": {"dopant": "Sc", "codopant": "Al", "share": 75}, "added_cations_1e14_per_cm2": {"Al": 5.44, "Sc": 1.81}, "method": "Learned potentials made this structure. NEP89 quenched the two films, and PET-MAD relaxed them, and then, with every mass set to 25 u, melted the middle of the stack at 5000 K, held it at 3200 K for 4.5 ps, cooled it to 1400 K in 9 ps and then to 100 K, and relaxed it. r²SCAN at 500 eV (PAW, Γ point, dipole correction) then relaxed it for up to 12 steps, towards 0.12 eV/Å. Atoms tagged 0 stayed where the potentials put them, and those tagged 2 moved as one body. The undoped stacks' and crystalline oxides' values were calculated beforehand in the DFT code, with the same PAW files. A threshold shift is the vacuum step of a blank, which is the same stack with a layer of HfO₂, less this stack's.", "check_against_measurements": "This method missed its check: for six elements, differences between mean shifts were 0.32 V off, where 0.25 was allowed and predicting no change gives 0.44. That supports a large change's direction, and not its size. The other quantities are unchecked. Measured with Al alone, in other stacks: +40 mV for each 10¹⁴/cm² (Suarez-Segovia et al., IEEE Electron Device Letters), and +0.12 V for 0.56 nm of its oxide (Zheng et al., IEEE Transactions on Electron Devices, 2022). Measured with Sc alone, in other stacks: −0.05 V for a whole film of its oxide, with fixed charge taken out (Adachi et al., ECS Transactions 11(4), 157, 2007).", "limits": "There is no silicon channel, gate metal or fixed charge, and the layer was put at the interface by hand. The potentials have no explicit long-range electrostatics. PET-MAD's energies favour large dipoles more than r²SCAN's do, so it probably exaggerates differences between layers. The slab's free faces can set its gap. The melt's height is fixed by an assumed volume for each oxide, which the added thickness mostly repeats.", "note": "This is one small glass. Its step scatters from glass to glass by 0.6 to 1.2 V, depending on the layer, so only the mean of many is a prediction. A state's shares are as the DFT code divides it among the atoms, and another division would give other shares.", "zero_of_the_shifts": "The blank only adds HfO₂ to HfO₂, which should shift nothing, yet its vacuum step lies 0.26 ± 0.05 V from that of the stack with no layer, for an unknown cause. So the zero of these shifts is unsure by about that much, and those from the blank were mostly more negative than the measured ones.", "threshold_shift_of_all_cells_V": {"mean": 0.098, "standard_error": 0.076, "cells": 128, "mean_from_the_stack_with_no_layer": 0.363}, "r2SCAN": {"vacuum_step_hafnia_less_silica_eV": -1.676, "slab_gap_eV": 4.542, "highest_filled_state_shares": {"O": 0.95, "Si": 0.0, "Hf": 0.04, "Al": 0.0, "Sc": 0.0}, "lowest_empty_state_shares": {"O": 0.39, "Si": 0.0, "Hf": 0.6, "Al": 0.0, "Sc": 0.01}, "threshold_shift_V": -0.248, "largest_force_left_eV_per_angstrom": 0.069, "dopants": {"Al": {"effective_coordination_number": 4.02, "oxygen_bond_angstrom": 1.781, "share_of_its_oxygens_on_Si": 0.35, "share_of_its_oxygens_on_Hf": 0.55}, "Sc": {"effective_coordination_number": 4.6, "oxygen_bond_angstrom": 2.072, "share_of_its_oxygens_on_Si": 0.36, "share_of_its_oxygens_on_Hf": 0.82}}, "Si_O_Si_bridges": 43, "oxygens_on_one_Si": 10, "O_O_bonds": 0}, "structure_from_the_learned_potentials": {"cell_angstrom": [10.5, 10.5, 28.0], "elements": "O O O O O Si O Si O O O O Si O Si O Si O Si O O O O Si O Si Si Si O Si O O O Si O Si Si O Si Si O O Si O O Si O Si O O O O O O O Si Si O O O O Si O O O O O O Si O O Si O O O O Hf O Hf Hf Hf Hf O O O O O O O Hf O O O O O O Hf O Hf Hf O O O O O O Hf O O O O Hf O Hf O O O Hf O Hf O O O O Hf O O O O O Hf Hf Hf O O Hf Hf O O Hf O Hf Hf Hf O O O O O Al Al O O Sc Al Al O O O O Al Sc O Al", "tags": "11101000101010011001111111101001000111111101001000110011101000000100001011211122222121222121112122121111212211212121222222112212221211111211211211111111111111111111", "positions_angstrom": [[3.364, 2.06, 9.664], [2.734, 7.766, 9.711], [5.146, 6.739, 10.715], [7.817, 4.798, 7.812], [0.812, 2.984, 9.484], [1.522, 1.25, 6.061], [5.402, 3.393, 7.555], [4.64, 0.647, 6.192], [6.461, 0.876, 12.988], [2.52, 8.545, 5.241], [3.968, 4.731, 9.558], [1.077, 5.396, 6.541], [4.24, 0.728, 9.264], [9.558, 6.74, 7.773], [8.636, 4.002, 6.655], [9.522, 1.118, 9.331], [1.988, 7.411, 11.08], [3.071, 0.876, 5.947], [10.462, 2.067, 8.414], [1.796, 8.514, 12.194], [0.579, 6.902, 10.496], [7.509, 6.67, 9.632], [4.172, 1.926, 12.539], [6.955, 5.401, 13.936], [1.186, 0.869, 10.857], [10.051, 5.993, 11.3], [5.035, 0.605, 12.237], [1.106, 8.886, 5.958], [4.455, 5.066, 17.068], [4.436, 5.568, 5.56], [0.708, 10.421, 5.498], [2.17, 3.247, 11.722], [4.964, 9.688, 5.558], [10.241, 6.297, 6.353], [1.336, 2.779, 5.455], [8.541, 8.774, 11.985], [4.128, 5.516, 10.956], [9.51, 9.648, 11.041], [3.503, 3.364, 12.666], [10.052, 0.68, 10.824], [2.791, 6.118, 11.616], [9.364, 5.164, 10.077], [2.011, 4.146, 6.088], [9.234, 7.29, 12.18], [1.316, 8.785, 7.585], [4.153, 4.334, 8.039], [9.502, 1.467, 12.121], [5.995, 3.208, 6.03], [0.04, 7.7, 5.575], [4.352, 5.691, 7.18], [6.924, 5.954, 12.371], [10.477, 5.336, 12.693], [7.597, 3.036, 5.924], [9.241, 5.176, 5.686], [3.023, 10.191, 9.115], [1.934, 2.295, 10.433], [6.699, 6.898, 11.042], [9.753, 3.099, 7.396], [7.058, 8.445, 11.455], [5.626, 4.54, 5.165], [3.855, 8.33, 7.48], [4.02, 8.399, 5.85], [4.667, 7.1, 5.114], [5.421, 1.825, 5.426], [1.115, 1.322, 7.606], [5.178, 0.434, 10.576], [2.792, 3.655, 7.441], [5.012, 0.698, 7.776], [2.661, 8.774, 8.502], [3.067, 4.83, 5.046], [4.584, 4.411, 12.026], [8.626, 5.834, 8.741], [5.627, 1.945, 15.5], [5.701, 5.464, 19.273], [2.256, 1.97, 22.953], [3.719, 7.648, 17.335], [4.128, 9.22, 18.941], [7.844, 7.883, 17.028], [7.506, 8.368, 22.526], [2.254, 5.782, 21.431], [0.505, 8.369, 22.529], [0.506, 3.118, 22.528], [7.506, 6.895, 21.138], [7.405, 2.566, 17.336], [0.505, 9.62, 20.944], [5.807, 5.827, 15.05], [0.506, 1.646, 21.138], [5.757, 7.223, 22.952], [0.506, 4.37, 20.946], [5.844, 6.624, 17.1], [9.254, 9.662, 22.9], [4.049, 10.344, 17.179], [10.444, 7.72, 14.938], [6.64, 3.798, 13.947], [9.255, 1.97, 22.952], [9.245, 5.441, 19.337], [4.006, 8.368, 22.529], [7.505, 1.645, 21.138], [5.679, 1.459, 17.505], [5.755, 5.782, 21.43], [5.669, 8.448, 15.75], [2.352, 5.518, 19.137], [7.504, 5.418, 17.373], [5.842, 8.124, 18.711], [2.255, 7.221, 22.954], [0.719, 7.544, 17.581], [5.754, 0.532, 21.428], [9.255, 7.221, 22.954], [5.725, 0.166, 19.27], [9.271, 8.134, 19.074], [4.003, 4.368, 20.947], [0.556, 9.219, 18.861], [7.505, 9.619, 20.942], [9.612, 0.567, 13.885], [4.004, 9.618, 20.945], [7.268, 10.483, 17.145], [2.253, 9.663, 22.902], [2.255, 0.533, 21.429], [0.506, 6.896, 21.139], [9.256, 0.533, 21.427], [5.755, 1.972, 22.953], [5.755, 4.414, 22.904], [9.296, 0.172, 18.965], [2.336, 8.26, 19.374], [7.505, 3.117, 22.529], [4.006, 1.646, 21.139], [2.605, 8.854, 15.036], [4.005, 6.894, 21.142], [7.503, 4.369, 20.945], [2.252, 4.412, 22.905], [7.409, 4.043, 18.849], [9.256, 5.782, 21.43], [7.566, 9.238, 18.801], [1.242, 10.055, 17.108], [3.878, 2.53, 17.22], [2.237, 1.371, 17.652], [3.998, 4.09, 18.801], [9.255, 4.411, 22.902], [2.294, 0.279, 19.316], [9.048, 1.404, 17.273], [5.756, 9.663, 22.902], [0.369, 3.902, 18.768], [9.367, 6.52, 17.635], [4.005, 3.117, 22.53], [9.539, 10.138, 15.862], [8.461, 1.773, 14.946], [2.184, 2.959, 18.992], [3.298, 3.74, 14.211], [0.096, 5.011, 17.191], [9.829, 6.532, 13.855], [4.007, 8.9, 16.037], [8.463, 9.429, 13.49], [4.111, 9.951, 12.903], [7.611, 9.147, 15.569], [2.488, 9.542, 13.381], [6.84, 2.082, 14.228], [1.0, 10.422, 14.078], [8.357, 5.928, 14.549], [5.656, 2.887, 19.029], [9.176, 2.866, 18.954], [2.277, 6.962, 18.162], [4.795, 3.891, 15.401], [0.443, 2.181, 17.201], [0.751, 9.194, 15.551]]}, "structure_after_r2SCAN": {"cell_angstrom": [10.5, 10.5, 28.0], "elements": "O O O O O Si O Si O O O O Si O Si O Si O Si O O O O Si O Si Si Si O Si O O O Si O Si Si O Si Si O O Si O O Si O Si O O O O O O O Si Si O O O O Si O O O O O O Si O O Si O O O O Hf O Hf Hf Hf Hf O O O O O O O Hf O O O O O O Hf O Hf Hf O O O O O O Hf O O O O Hf O Hf O O O Hf O Hf O O O O Hf O O O O O Hf Hf Hf O O Hf Hf O O Hf O Hf Hf Hf O O O O O Al Al O O Sc Al Al O O O O Al Sc O Al", "tags": "11101000101010011001111111101001000111111101001000110011101000000100001011211122222121222121112122121111212211212121222222112212221211111211211211111111111111111111", "positions_angstrom": [[3.394, 2.017, 9.656], [2.809, 7.7, 9.651], [5.216, 6.624, 10.797], [7.817, 4.798, 7.812], [0.82, 2.946, 9.512], [1.522, 1.25, 6.061], [5.402, 3.393, 7.555], [4.64, 0.647, 6.192], [6.663, 0.637, 12.774], [2.52, 8.545, 5.241], [4.002, 4.681, 9.571], [1.077, 5.396, 6.541], [4.264, 0.692, 9.237], [9.558, 6.74, 7.773], [8.636, 4.002, 6.655], [9.506, 1.078, 9.266], [2.054, 7.26, 10.979], [3.071, 0.876, 5.947], [10.462, 2.067, 8.414], [1.793, 8.399, 12.044], [0.723, 6.622, 10.336], [7.544, 6.689, 9.604], [4.324, 1.722, 12.477], [7.175, 5.115, 13.756], [1.2, 0.734, 10.722], [10.16, 5.786, 11.165], [5.203, 0.421, 12.108], [1.106, 8.886, 5.958], [4.713, 4.723, 16.833], [4.436, 5.568, 5.56], [0.708, 10.421, 5.498], [2.211, 3.018, 11.756], [4.964, 9.688, 5.558], [10.241, 6.297, 6.353], [1.336, 2.779, 5.455], [8.718, 8.598, 11.856], [4.197, 5.394, 10.996], [9.578, 9.45, 10.793], [3.581, 3.124, 12.631], [10.071, 0.511, 10.69], [2.871, 6.034, 11.63], [9.341, 5.039, 9.994], [2.011, 4.146, 6.088], [9.413, 7.106, 12.032], [1.316, 8.785, 7.585], [4.153, 4.334, 8.039], [9.553, 1.208, 12.042], [5.995, 3.208, 6.03], [0.04, 7.7, 5.575], [4.352, 5.691, 7.18], [7.116, 5.706, 12.22], [10.591, 5.077, 12.524], [7.597, 3.036, 5.924], [9.241, 5.176, 5.686], [3.031, 10.17, 9.13], [1.945, 2.179, 10.399], [6.778, 6.782, 11.04], [9.753, 3.099, 7.396], [7.171, 8.29, 11.533], [5.626, 4.54, 5.165], [3.855, 8.33, 7.48], [4.02, 8.399, 5.85], [4.667, 7.1, 5.114], [5.421, 1.825, 5.426], [1.115, 1.322, 7.606], [5.277, 0.34, 10.454], [2.792, 3.655, 7.441], [5.012, 0.698, 7.776], [2.661, 8.774, 8.502], [3.067, 4.83, 5.046], [4.619, 4.237, 12.021], [8.626, 5.834, 8.741], [5.917, 1.64, 15.243], [6.011, 5.095, 18.968], [2.562, 1.571, 22.631], [4.016, 7.291, 17.023], [4.396, 8.863, 18.617], [8.113, 7.531, 16.746], [7.812, 7.968, 22.204], [2.56, 5.382, 21.108], [0.812, 7.97, 22.206], [0.812, 2.718, 22.206], [7.812, 6.495, 20.816], [7.676, 2.203, 17.091], [0.811, 9.22, 20.622], [5.998, 5.49, 14.832], [0.812, 1.247, 20.816], [6.063, 6.823, 22.63], [0.812, 3.97, 20.623], [6.126, 6.271, 16.862], [9.56, 9.262, 22.577], [4.338, 9.985, 16.841], [10.659, 7.427, 14.763], [6.954, 3.509, 13.711], [9.561, 1.571, 22.63], [9.572, 5.063, 19.0], [4.312, 7.968, 22.207], [7.811, 1.246, 20.816], [5.964, 1.097, 17.229], [6.061, 5.382, 21.108], [5.964, 8.119, 15.442], [2.623, 5.131, 18.822], [7.784, 5.054, 17.073], [6.127, 7.765, 18.427], [2.561, 6.822, 22.632], [1.024, 7.15, 17.29], [6.06, 0.133, 21.105], [9.561, 6.821, 22.631], [6.006, -0.208, 18.961], [9.566, 7.742, 18.753], [4.309, 3.968, 20.625], [0.848, 8.808, 18.572], [7.811, 9.219, 20.62], [9.964, 0.362, 13.789], [4.31, 9.218, 20.623], [7.553, 10.132, 16.862], [2.559, 9.263, 22.58], [2.561, 0.133, 21.106], [0.812, 6.496, 20.817], [9.562, 0.134, 21.105], [6.061, 1.572, 22.631], [6.061, 4.014, 22.582], [9.585, -0.214, 18.697], [2.641, 7.86, 19.072], [7.811, 2.718, 22.206], [4.312, 1.246, 20.817], [2.85, 8.456, 14.768], [4.311, 6.495, 20.82], [7.809, 3.969, 20.623], [2.558, 4.013, 22.583], [7.697, 3.676, 18.542], [9.562, 5.382, 21.107], [7.864, 8.857, 18.495], [1.548, 9.676, 16.864], [4.164, 2.172, 16.938], [2.526, 1.008, 17.35], [4.27, 3.69, 18.512], [9.561, 4.012, 22.579], [2.636, -0.102, 19.004], [9.332, 1.061, 17.035], [6.062, 9.264, 22.579], [0.664, 3.548, 18.423], [9.654, 6.148, 17.29], [4.312, 2.718, 22.207], [9.844, 9.829, 15.658], [8.733, 1.502, 14.802], [2.461, 2.568, 18.698], [3.395, 3.45, 14.183], [0.363, 4.632, 16.823], [10.016, 6.274, 13.689], [4.296, 8.533, 15.713], [8.786, 9.251, 13.343], [4.314, 9.714, 12.726], [7.881, 8.815, 15.302], [2.705, 9.297, 13.197], [7.146, 1.8, 14.004], [1.353, 10.236, 13.975], [8.542, 5.713, 14.389], [5.934, 2.519, 18.752], [9.483, 2.498, 18.657], [2.586, 6.577, 17.848], [5.029, 3.548, 15.2], [0.735, 1.811, 16.896], [1.038, 8.864, 15.335]]}, "run_times": ["melt and quench of 2 cells with the learned potential PET-MAD, 64 runs (164 atoms): 2,439 to 7,395 s each on 4 vCPUs (AMD EPYC, Intel Xeon).", "r²SCAN relaxation, 128 runs (164 atoms): 96 to 941 s each on 16 vCPUs (AMD EPYC, Intel Xeon).", "HSE06 single point, 4 runs (164 atoms): 360 to 808 s each on 16 vCPUs (AMD EPYC, Intel Xeon)."]}